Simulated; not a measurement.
{"series": "Permittivity and gap: perovskite SrMO₃ with 4 Sn for M in 8 formula units, with its cations in a quasi-random order, stress-free", "what_changes": "M", "about": "These values are gathered from the members' own records, and the series may have further members that aren't given here. A pair of members is compared in the methods that have both. The methods disagree on it if two put it in opposite orders, each by more than any stated margin, and it's otherwise too close to tell if one is within that margin. Signs are counted likewise. A percentage is null where the mean size is within the margin. Agreement between methods doesn't show that they're right.", "quantities": [{"quantity": "1000 over the mean static permittivity", "methods_and_checks": [{"for": ["Hf", "Zr"], "about": "DFT in VASP at 0 K, in small ordered cells, from structures that the learned potential PET-MAD proposed. Each functional has its own relaxations. A ferroelectric cell's permittivity is that of one frozen domain. So a dopant or strain that makes it more polar can lower it here, and yet raise it at room temperature, by bringing the Curie point nearer. No such permittivity has a check against measurements. Of the checks against measurements that bear on such cells, r²SCAN+rVV10 passed 2 and missed 1, as the members' records say. It missed the check of changes with doping and alloying. A doped cell is one arrangement in one shape of cell, either of which can decide the sign of a change."}, {"for": ["Ti"], "about": "DFT in VASP at 0 K, in small ordered cells, from structures that the learned potential PET-MAD proposed. Each functional has its own relaxations. A ferroelectric cell's permittivity is that of one frozen domain. So a dopant or strain that makes it more polar can lower it here, and yet raise it at room temperature, by bringing the Curie point nearer. No such permittivity has a check against measurements. Of the checks against measurements that bear on such cells, r²SCAN+rVV10 passed 2 and missed 3, as the members' records say. It missed the check of changes with doping and alloying. A doped cell is one arrangement in one shape of cell, either of which can decide the sign of a change. Undoped SrTiO₃ is slightly ferroelectric here in r²SCAN+rVV10 and PBEsol, but not in the LDA, so a change that undoes this can raise its permittivity. The real crystal isn't polar even when cold, because of its ions' quantum motion, which is left out here."}], "members": [{"member": "Hf", "note": "As the cell repeats, its added Sn atoms form an endless network of sites under 4 Å apart.", "r²SCAN+rVV10": 48.9, "PBEsol": 45.7, "LDA": 48.9}, {"member": "Ti", "note": "As the cell repeats, its added Sn atoms form an endless network of sites under 4 Å apart. By formal charges, its ions' shifts give a polarisation in µC/cm² of 6 in r²SCAN+rVV10, 7.9 in PBEsol and 4.9 in the LDA. Its own record lists a doubt.", "r²SCAN+rVV10": 14.4, "PBEsol": 20.5, "LDA": 14.9}, {"member": "Zr", "note": "As the cell repeats, its added Sn atoms form an endless network of sites under 4 Å apart.", "r²SCAN+rVV10": 44.7, "PBEsol": 42.1, "LDA": 45.6}], "agreement": {"margin": 0.5, "all methods": {"on_each_member's_sign": {"agree": 3, "disagree": 0}, "on_each_pair's_order": {"agree": 3, "disagree": 0}}, "PBEsol against r²SCAN+rVV10": {"on_each_member's_sign": {"agree": 3, "disagree": 0}, "on_each_pair's_order": {"agree": 3, "disagree": 0}, "mean_difference": 0.1, "mean_absolute_difference_as_percent_of_the_mean_size": 11.0, "mean_absolute_difference_in_changes_between_members_as_percent_of_their_mean_size": 27.0}, "LDA against r²SCAN+rVV10": {"on_each_member's_sign": {"agree": 3, "disagree": 0}, "on_each_pair's_order": {"agree": 3, "disagree": 0}, "mean_difference": 0.467, "mean_absolute_difference_as_percent_of_the_mean_size": 1.3, "mean_absolute_difference_in_changes_between_members_as_percent_of_their_mean_size": 2.6}}}, {"quantity": "the permittivity between fields of ±1 MV/cm along the most polarisable axis", "methods_and_checks": [{"for": ["Hf", "Zr"], "about": "DFT in VASP at 0 K, in small ordered cells, from structures that the learned potential PET-MAD proposed. Each functional has its own relaxations. For such cells it has no check against measurements. A doped cell is one arrangement in one shape of cell, either of which can decide the sign of a change."}, {"for": ["Ti"], "about": "DFT in VASP at 0 K, in small ordered cells, from structures that the learned potential PET-MAD proposed. Each functional has its own relaxations. Of the checks against measurements that bear on such cells, r²SCAN+rVV10 passed none and missed 1, as the members' records say. A doped cell is one arrangement in one shape of cell, either of which can decide the sign of a change."}], "members": [{"member": "Hf", "note": "As the cell repeats, its added Sn atoms form an endless network of sites under 4 Å apart.", "r²SCAN+rVV10": 20.5, "PBEsol": 22.5, "LDA": 21.1}, {"member": "Ti", "note": "As the cell repeats, its added Sn atoms form an endless network of sites under 4 Å apart. The field switches it in r²SCAN+rVV10 and PBEsol. Its own record lists a doubt.", "r²SCAN+rVV10": 80.1, "PBEsol": 91.1, "LDA": 70.5}, {"member": "Zr", "note": "As the cell repeats, its added Sn atoms form an endless network of sites under 4 Å apart.", "r²SCAN+rVV10": 23.0, "PBEsol": 25.1, "LDA": 23.0}], "agreement": {"margin": 2.1, "all methods": {"on_each_member's_sign": {"agree": 3, "disagree": 0}, "on_each_pair's_order": {"agree": 2, "disagree": 0, "too_close_to_tell": 1}}, "PBEsol against r²SCAN+rVV10": {"on_each_member's_sign": {"agree": 3, "disagree": 0}, "on_each_pair's_order": {"agree": 3, "disagree": 0}, "mean_difference": 5.03, "mean_absolute_difference_as_percent_of_the_mean_size": 12.2, "mean_absolute_difference_in_changes_between_members_as_percent_of_their_mean_size": 15.1}, "LDA against r²SCAN+rVV10": {"on_each_member's_sign": {"agree": 3, "disagree": 0}, "on_each_pair's_order": {"agree": 2, "disagree": 0, "too_close_to_tell": 1}, "mean_difference": -3.0, "mean_absolute_difference_as_percent_of_the_mean_size": 8.3, "mean_absolute_difference_in_changes_between_members_as_percent_of_their_mean_size": 17.1}}}, {"quantity": "the gap, in eV", "methods_and_checks": ["DFT in VASP at 0 K, in small ordered cells, from structures that the learned potential PET-MAD proposed. Each functional has its own relaxations, but for the hybrids and any G₀W₀, which are on the r²SCAN+rVV10 structures. Of the checks against measurements that bear on such cells, HSE06 passed 1 and missed none, as the members' records say. A doped cell is one arrangement in one shape of cell, either of which can decide the sign of a change."], "members": [{"member": "Hf", "note": "As the cell repeats, its added Sn atoms form an endless network of sites under 4 Å apart.", "r²SCAN+rVV10": 4.01, "PBEsol": 3.22, "LDA": 3.48, "HSE06": 5.02, "dielectric-dependent hybrid": 5.58}, {"member": "Ti", "note": "As the cell repeats, its added Sn atoms form an endless network of sites under 4 Å apart. Its own record lists a doubt.", "r²SCAN+rVV10": 3.13, "PBEsol": 2.76, "LDA": 2.76, "HSE06": 4.33, "dielectric-dependent hybrid": 4.61}, {"member": "Zr", "note": "As the cell repeats, its added Sn atoms form an endless network of sites under 4 Å apart.", "r²SCAN+rVV10": 4.01, "PBEsol": 3.26, "LDA": 3.51, "HSE06": 5.03, "dielectric-dependent hybrid": 5.53}], "agreement": {"margin": 0.02, "all methods": {"on_each_member's_sign": {"agree": 3, "disagree": 0}, "on_each_pair's_order": {"agree": 2, "disagree": 1}}, "PBEsol against r²SCAN+rVV10": {"on_each_member's_sign": {"agree": 3, "disagree": 0}, "on_each_pair's_order": {"agree": 2, "disagree": 0, "too_close_to_tell": 1}, "mean_difference": -0.637, "mean_absolute_difference_as_percent_of_the_mean_size": 17.1, "mean_absolute_difference_in_changes_between_members_as_percent_of_their_mean_size": 47.7}, "LDA against r²SCAN+rVV10": {"on_each_member's_sign": {"agree": 3, "disagree": 0}, "on_each_pair's_order": {"agree": 2, "disagree": 0, "too_close_to_tell": 1}, "mean_difference": -0.467, "mean_absolute_difference_as_percent_of_the_mean_size": 12.6, "mean_absolute_difference_in_changes_between_members_as_percent_of_their_mean_size": 18.2}, "HSE06 against r²SCAN+rVV10": {"on_each_member's_sign": {"agree": 3, "disagree": 0}, "on_each_pair's_order": {"agree": 2, "disagree": 0, "too_close_to_tell": 1}, "mean_difference": 1.08, "mean_absolute_difference_as_percent_of_the_mean_size": 29.0, "mean_absolute_difference_in_changes_between_members_as_percent_of_their_mean_size": 21.6}, "dielectric-dependent hybrid against r²SCAN+rVV10": {"on_each_member's_sign": {"agree": 3, "disagree": 0}, "on_each_pair's_order": {"agree": 2, "disagree": 0, "too_close_to_tell": 1}, "mean_difference": 1.52, "mean_absolute_difference_as_percent_of_the_mean_size": 41.0, "mean_absolute_difference_in_changes_between_members_as_percent_of_their_mean_size": 10.2}}}]}